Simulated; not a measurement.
{"film": "amorphous In–Ga–Zn oxide (In:Ga:Zn = 1:1:4)", "defect": "one added H", "series": "Added H atoms in amorphous In–Ga–Zn oxide (In:Ga:Zn = 1:1:4), from site to site", "method": "Plane-wave PAW DFT in our DFT code, at the one k-point (¼, ¼, ¼) and at the film's own fixed lattice. r²SCAN found the structures, with the middle of a smooth cutoff at 330 eV in the searches and then at 540 eV. HSE06, DD-PBE0 and HISS are single points at those structures, at 510 eV. DD-PBE0 has 1/ε∞ = 0.272 of exact exchange, by the film's calculated ε∞, and HISS is a double range-separated hybrid. An even number of electrons was relaxed without spin, and then tested for a lower magnetic state in r²SCAN, but in the hybrids only at saddles with a narrow gap. \"HSE06, relaxed\" is no single point, but has each structure converged again in HSE06. At each charge DFT relaxed starting structures about the site, and for a full shell that stayed there a learned potential proposed more. The lowest form at the site was taken, which needn't be the lowest in the cell. Where hops were searched, it then settled, step by step, into any lower minimum that it reaches with its electrons kept, either over less than 0.2 eV or, if that minimum is no hop away, by a way no higher than its lowest hop. Values are for the settled form unless they say otherwise. H was searched throughout one sphere, of radius 3.5 Å about an O, so its forms lie at different places. At +1 it's a hydroxyl. At −1 it was searched as H⁻ on metal, and separately as a hydroxyl beside two electrons that metals trap within 4.2 Å of the H, and a level takes the lower of those in each method unless it says otherwise. That second search mostly began by drawing two metals together as the O between them made way. It had no learned potential, hops or settling, so how fast its form arises is unknown, and charge 0 wasn't started from it. A hop moves an O or H by over 1.5 Å to another site, or changes what an H is bonded to. It keeps any trapped electrons at every minimum and saddle on its way, and in r²SCAN has a barrier back of at least 0.15 eV. Its barrier is r²SCAN's highest saddle over the start, with no zero-point energy or correction for images. Where it has several, those within 0.1 eV of that one were tested too, and some lower ones, as where its prefactor is large. Its rate adds the waiting time over any of them that lengthens the wait by a quarter or more in some method. An untested one may still be the slowest. A rate is along that one way, and counts no time in any minimum but the start. A hop's end may fall further. A single hop may be undone, so these aren't the activation energies of diffusion. Climbing-image nudged elastic bands (NEBs) ran towards the likeliest neighbouring minima. A saddle was sought at each hump, and any that converged was relaxed down both sides, until saddles, or NEBs with no hump, joined the two ends, or a few rounds had run. The lowest hops found are given, with each sort of end in turn. Rates are from harmonic transition-state theory with quantum modes and no thermal expansion, times Skodje and Truhlar's tunnelling factor for a parabolic barrier. A prefactor is one saddle's rate divided by exp(−barrier/kT), so it includes the zero-point energy, which the barrier leaves out. Every method's rate has r²SCAN's prefactor, in which any other mode within 15 cm⁻¹ of zero counts as 15. The modes are the whole cell's, at the lower cutoff. Structures and charges are r²SCAN's. In, Ga and Zn count as bonded to O within 2.65, 2.35 and 2.5 Å, and to H within 2.45, 2.2 and 2.25. A bond to O is broken or made if it passes that by 0.15 Å on both sides. Coordinates are in Å from the O, the vacant site, the H or the middle of two H.", "film's_making": "The film is modelled by 6 cubic, periodic and stoichiometric cells of 156 atoms, with no surface and no hydrogen of their own. A learned potential cooled each from a melt, at 10 K/ps from 1,900 to 700 K, at no pressure. 2 more of this film's cells were dropped for beginning to crystallise. r²SCAN relaxed the cells to zero pressure, though a cube keeps a shear stress of about 1 GPa, and aged them: it put a vacancy (neutral, and +2) or a proton at each O, or a hydride beside each metal atom, relaxed, undid that and relaxed again, and kept any form that was over 0.04 eV lower with no O–O or metal–metal bond. A wider search can still find lower ones. A sputtered or ALD film isn't made so, and its structure may differ.", "known_errors": "At 34 sites r²SCAN's search was repeated with twice the effort and another seed. Of their 50 lowest barriers, 37 stayed within 0.05 eV. The rest moved by a median of 24%, and three several-fold, mostly as the defect began in another form. At the full cutoff and with opposite finite differences, 12 hops' r²SCAN prefactors moved by 0.08 of a decade (root mean square; 20%), but the harmonic approximation itself wasn't tested. Converged again in cells eight times as large, in r²SCAN at the lower cutoff, 61 barriers moved by 0.10 eV (root mean square; 12% of their mean), and most where the defect rearranges the film widely. Nine more had saddles whose filled level lay over r²SCAN's conduction edge or within 0.3 eV of it, and at least four of those ionised. Even with their electrons kept at the defect, the nine fell by 25% on average (17% in HSE06 at those structures), and two by over 75%. At the same structures, 31 r²SCAN barriers differed in VASP by 0.05 eV (root mean square; 6%). Against the RPA at the same structures, 36 barriers of defects with H were on average 12% lower in r²SCAN, and 7 to 8% in HSE06 and DD-PBE0, while HISS's scattered by 12%. For 24 of bare vacancies, the root mean square difference was 5% in HSE06 and DD-PBE0, 10% in r²SCAN and 14% in HISS. ", "lab_check": "We found no measurement of single hops in a film, or of H⁻'s, so only H⁺'s long-range diffusion was tested. For H⁺ in crystalline In₂O₃, HSE06's diffusivity at 450 °C was 6 times the measured one, within our bar of 30 times, but its activation energy was 44% (0.21 eV) too high, which misses our bar of 25%. In amorphous InGaZnO₄, HSE06's diffusivity (a geometric mean of eight cells) was off from four measured ones by a factor of 12 (from the logarithms' root mean square), within the bar of 30, being about 12 times too low at 100 °C and 19 times too high at 400. Its activation energy was 54% (0.44 eV) over the slope through those four, which misses the bar of 25%, and the other methods' were 46 to 68% over. The search was widened after the first comparison, in which HSE06 had a factor of 14 and 61%. The four are from one study, by way of a later paper's figure, of films rich in H whose ratio we took to be 1:1:1, and don't lie on one line: deuterium's slope up to 200 °C is 0.89 eV, and H's from 300 °C is 1.29. In crystalline ZnO, where we set no bar as measured slopes disagree, HSE06's diffusivity at 300 °C was about 85 times two measured ones, which traps may lower. Models of films' anneals and transistors' drift that were built on like calculations have missed their tests against measurements.", "cell": {"atoms": "In12 Ga12 Zn48 O84", "side_Å": 12.51, "film's_density_g/cm³": 5.7}, "site": "cell 6, site 118, an O that was chosen at random, apart from its cell's others", "charges": [{"charge": "+1", "start": {"hydrogen_is": "a hydroxyl", "hydrogen": [{"nearest_O_Å": 0.995, "next_O_Å": 1.67, "between_those_O_Å": 2.64, "nearest_O's_metals": "Zn at 2.03 Å (4 O), Zn at 2.12 Å (5 O), In at 2.14 Å (5 O)", "Bader_charge_e": 0.61}]}, "search": "34 relaxations at neighbouring places, 78 NEBs and 87 saddles", "hops": [{"hop": "the proton moves to another O", "saddles_on_the_way": 5, "at_the_highest": "a rearrangement on the way", "H_moves_Å": [2.83], "film's_change": {"furthest_move": "O by 1.26 Å", "move_over_0.5_Å": "6 O, 2 In, 1 Ga and 2 Zn", "bonds_broken": "4 In–O, 1 Ga–O and 2 Zn–O", "bonds_made": "2 In–O, 2 Ga–O and 3 Zn–O"}, "saddle": {"its_unstable_mode_moves_most": "H", "hydrogen": [{"nearest_O_Å": 0.966, "next_O_Å": 1.91, "between_those_O_Å": 2.69, "nearest_O's_metals": "Zn at 1.98 Å (5 O), In at 2.14 Å (6 O)", "Bader_charge_e": 0.59}], "atoms_within_3.5_Å_of_the_moving_H_xyz": "H 0.00 0.00 0.00; O 0.81 -0.15 0.51; O -0.88 -0.85 -1.46; Zn 0.56 -2.09 -1.15; Zn -0.47 0.91 -2.23; Ga -2.29 -1.26 -0.41; Zn 2.21 1.13 1.08; In 0.66 -1.41 2.23; O -0.94 2.35 -1.03; O -1.58 -1.88 1.27; In -0.56 2.70 0.99; O -1.69 1.40 2.08; O 0.95 -2.94 0.71; O 1.36 1.12 -2.93; O -3.47 0.05 0.07; O 2.48 2.41 -0.29", "imaginary_wavenumber_cm⁻¹": 97}, "end": {"hydrogen_is": "a hydroxyl", "hydrogen": [{"nearest_O_Å": 1.004, "next_O_Å": 1.65, "between_those_O_Å": 2.64, "nearest_O's_metals": "Zn at 2.06 Å (5 O), Zn at 2.12 Å (4 O), In at 2.24 Å (6 O)", "Bader_charge_e": 0.6}]}, "end_over_the_start_eV": {"r²SCAN": 0.47, "HSE06": 0.47, "DD-PBE0": 0.47, "HISS": 0.49, "HSE06, relaxed": 0.47}, "barrier_eV": {"r²SCAN": 0.64, "HSE06": 0.69, "DD-PBE0": 0.7, "HISS": 0.76}, "barrier's_range_across_methods": {"eV": 0.12, "percent_of_their_mean": 18}, "zero-point_change_eV": -0.03, "other_saddles_that_slow_it": [{"over_r²SCAN's_highest_eV": {"r²SCAN": -0.04, "HSE06": -0.06, "DD-PBE0": -0.05, "HISS": -0.05}, "imaginary_wavenumber_cm⁻¹": 59, "zero-point_change_eV": 0.0, "prefactor_THz": {"100 °C": 2.8, "250 °C": 3.0, "400 °C": 3.1}}, {"over_r²SCAN's_highest_eV": {"r²SCAN": -0.11, "HSE06": -0.15, "DD-PBE0": -0.16, "HISS": -0.25}, "imaginary_wavenumber_cm⁻¹": 72, "zero-point_change_eV": 0.01, "prefactor_THz": {"100 °C": 5.6, "250 °C": 6.3, "400 °C": 6.7}}], "rates": {"100 °C": {"prefactor_THz": 16.0, "log10_of_the_rate_per_second": {"r²SCAN": 4.1, "HSE06": 3.5, "DD-PBE0": 3.4, "HISS": 2.5}, "range_in_decades": 1.6, "H's_rate_over_D's": 1.0}, "250 °C": {"prefactor_THz": 16.0, "log10_of_the_rate_per_second": {"r²SCAN": 6.5, "HSE06": 6.1, "DD-PBE0": 6.0, "HISS": 5.4}, "range_in_decades": 1.1, "H's_rate_over_D's": 1.0}, "400 °C": {"prefactor_THz": 16.0, "log10_of_the_rate_per_second": {"r²SCAN": 7.8, "HSE06": 7.5, "DD-PBE0": 7.5, "HISS": 7.0}, "range_in_decades": 0.9, "H's_rate_over_D's": 1.0}}, "notes": ["At the saddle, a run in relaxed HSE06 failed.", "Its rates, and H's over D's (in r²SCAN), count the other saddles given too, while the barrier and the prefactor beside them are those of r²SCAN's highest alone. A height over it is from single points at both saddles, as the search left them, with spin tested only at a narrow gap."]}, {"hop": "the proton moves to another O", "saddles_on_the_way": 1, "H_moves_Å": [3.87], "film's_change": {"furthest_move": "O by 1.19 Å", "move_over_0.5_Å": "2 O", "bonds_broken": "1 Zn–O", "bonds_made": "1 Ga–O and 2 Zn–O"}, "saddle": {"its_unstable_mode_moves_most": "H", "hydrogen": [{"nearest_O_Å": 1.196, "next_O_Å": 1.23, "between_those_O_Å": 2.42, "nearest_O's_metals": "Ga at 1.86 Å (4 O), Zn at 2.00 Å (4 O), Zn at 2.16 Å (5 O)", "Bader_charge_e": 0.6}], "atoms_within_3.5_Å_of_the_moving_H_xyz": "H 0.00 0.00 0.00; O 0.92 0.73 -0.20; O -0.90 -0.75 0.39; Zn 0.91 -0.37 1.65; Ga 0.82 0.87 -2.05; Zn -1.85 -0.65 -1.41; In -1.97 1.12 1.21; O -0.31 -0.46 -2.70; O -0.27 0.98 2.59; O 2.38 -1.43 0.96; O -2.72 0.99 -0.79; Zn 2.13 2.16 0.49; O -0.15 2.43 -2.13; In -1.63 -2.20 1.93; O 0.10 -1.63 2.94", "imaginary_wavenumber_cm⁻¹": 789}, "end": {"hydrogen_is": "a hydroxyl", "hydrogen": [{"nearest_O_Å": 0.998, "next_O_Å": 1.77, "between_those_O_Å": 2.72, "nearest_O's_metals": "Ga at 1.93 Å (4 O), Zn at 2.03 Å (4 O), Zn at 2.08 Å (5 O)", "Bader_charge_e": 0.6}]}, "end_over_the_start_eV": {"r²SCAN": 0.43, "HSE06": 0.46, "DD-PBE0": 0.48, "HISS": 0.65, "HSE06, relaxed": 0.46}, "barrier_eV": {"r²SCAN": 1.24, "HSE06": 1.41, "DD-PBE0": 1.46, "HISS": 1.76, "HSE06, relaxed": 1.41}, "barrier's_range_across_methods": {"eV": 0.51, "percent_of_their_mean": 35}, "zero-point_change_eV": -0.21, "rates": {"100 °C": {"prefactor_THz": 8800.0, "log10_of_the_rate_per_second": {"r²SCAN": -0.9, "HSE06": -3.0, "DD-PBE0": -3.7, "HISS": -7.8, "HSE06, relaxed": -3.0}, "range_in_decades": 6.9, "H's_rate_over_D's": 4.2}, "250 °C": {"prefactor_THz": 1800.0, "log10_of_the_rate_per_second": {"r²SCAN": 3.3, "HSE06": 1.7, "DD-PBE0": 1.2, "HISS": -1.7, "HSE06, relaxed": 1.7}, "range_in_decades": 5.0, "H's_rate_over_D's": 2.7}, "400 °C": {"prefactor_THz": 850.0, "log10_of_the_rate_per_second": {"r²SCAN": 5.6, "HSE06": 4.4, "DD-PBE0": 4.0, "HISS": 1.8, "HSE06, relaxed": 4.4}, "range_in_decades": 3.8, "H's_rate_over_D's": 2.2}}}, {"hop": "the proton moves to another O", "saddles_on_the_way": 2, "H_moves_Å": [2.43], "film's_change": {"furthest_move": "O by 1.20 Å", "move_over_0.5_Å": "3 O", "bonds_broken": "1 In–O and 1 Zn–O", "bonds_made": "1 In–O, 1 Ga–O and 1 Zn–O"}, "saddle": {"its_unstable_mode_moves_most": "O", "hydrogen": [{"nearest_O_Å": 0.997, "next_O_Å": 1.88, "between_those_O_Å": 2.88, "nearest_O's_metals": "Ga at 1.90 Å (4 O), Zn at 2.00 Å (4 O), Zn at 2.25 Å (5 O)", "Bader_charge_e": 0.61}], "moving_O's_metals": "Zn at 1.93 Å (4 O), Zn at 2.01 Å (5 O), In at 2.06 Å (5 O)", "atoms_within_3.5_Å_of_the_moving_O_xyz": "O 0.00 0.00 0.00; H -0.40 -1.55 -0.99; Zn 1.83 -0.59 0.09; Zn 0.46 1.45 -1.31; In -2.04 0.15 -0.27; O -1.41 1.26 -1.96; Zn -0.63 2.00 1.86; O 2.27 0.49 -1.64; O -0.70 -2.37 -1.47; O -0.49 2.89 0.19; O 0.38 -1.95 2.23; O -2.42 -0.94 1.70; O 2.09 -2.18 -1.10; O 2.96 0.09 1.45", "imaginary_wavenumber_cm⁻¹": 95}, "end": {"hydrogen_is": "a hydroxyl", "hydrogen": [{"nearest_O_Å": 0.992, "next_O_Å": 1.76, "between_those_O_Å": 2.73, "nearest_O's_metals": "Zn at 2.04 Å (4 O), Zn at 2.12 Å (5 O), In at 2.18 Å (5 O)", "Bader_charge_e": 0.6}]}, "end_over_the_start_eV": {"r²SCAN": 1.07, "HSE06": 1.13, "DD-PBE0": 1.14, "HISS": 1.27, "HSE06, relaxed": 1.13}, "barrier_eV": {"r²SCAN": 1.49, "HSE06": 1.57, "DD-PBE0": 1.6, "HISS": 1.76, "HSE06, relaxed": 1.57}, "barrier's_range_across_methods": {"eV": 0.27, "percent_of_their_mean": 17}, "zero-point_change_eV": -0.03, "rates": {"100 °C": {"prefactor_THz": 14.0, "log10_of_the_rate_per_second": {"r²SCAN": -7.0, "HSE06": -8.1, "DD-PBE0": -8.5, "HISS": -10.6, "HSE06, relaxed": -8.1}, "range_in_decades": 3.6, "H's_rate_over_D's": 1.0}, "250 °C": {"prefactor_THz": 12.0, "log10_of_the_rate_per_second": {"r²SCAN": -1.3, "HSE06": -2.1, "DD-PBE0": -2.3, "HISS": -3.8, "HSE06, relaxed": -2.1}, "range_in_decades": 2.6, "H's_rate_over_D's": 1.0}, "400 °C": {"prefactor_THz": 12.0, "log10_of_the_rate_per_second": {"r²SCAN": 1.9, "HSE06": 1.3, "DD-PBE0": 1.1, "HISS": -0.1, "HSE06, relaxed": 1.3}, "range_in_decades": 2.0, "H's_rate_over_D's": 1.0}}}]}, {"charge": "−1", "start": {"hydrogen_is": "H on metal", "hydrogen": [{"nearest_O_Å": 2.632, "its_metals": "Zn at 1.64 Å (3 O), Zn at 1.67 Å (4 O)", "Bader_charge_e": -0.42}]}, "search": "22 relaxations at neighbouring places, 14 NEBs and 15 saddles", "ionising": "It can give electrons to the conduction band, as it becomes a hydroxyl. In r²SCAN the lowest such way found has its top 1.47 eV over the start. That is only an upper bound, and has no rate, since the band lies well over its true edge at this k-point.", "hops": [{"hop": "H moves among the metals", "saddles_on_the_way": 1, "H_moves_Å": [1.92], "film's_change": {"furthest_move": "O by 1.11 Å", "move_over_0.5_Å": "1 O, 1 Ga, 2 Zn and 1 In", "bonds_broken": "1 In–O, 1 Ga–O and 2 Zn–O", "bonds_made": "1 In–O and 5 Zn–O"}, "saddle": {"its_unstable_mode_moves_most": "H", "hydrogen": [{"nearest_O_Å": 2.526, "its_metals": "Zn at 1.82 Å (3 O), Ga at 1.88 Å (3 O)", "Bader_charge_e": -0.48}], "atoms_within_3.5_Å_of_the_moving_H_xyz": "H 0.00 0.00 0.00; Zn 0.05 1.14 -1.41; Ga -0.36 -0.50 1.77; O -2.07 -0.74 1.24; Zn -2.35 -0.76 -0.64; O 1.75 1.84 -0.58; O 0.73 0.87 2.38; O -1.54 -0.60 -2.36; O 1.22 -1.78 -1.96; In 2.59 1.02 1.36; O 0.22 -2.26 2.17; Ga -0.46 -2.04 -2.68; O -1.08 2.79 -1.64", "imaginary_wavenumber_cm⁻¹": 99}, "end": {"hydrogen_is": "H on metal", "hydrogen": [{"nearest_O_Å": 2.435, "its_metals": "Ga at 1.58 Å (3 O)", "Bader_charge_e": -0.42}]}, "end_over_the_start_eV": {"r²SCAN": 0.39, "HSE06": 0.35, "DD-PBE0": 0.36, "HISS": 0.43, "HSE06, relaxed": 0.35}, "barrier_eV": {"r²SCAN": 0.7, "HSE06": 0.7, "DD-PBE0": 0.71, "HISS": 0.81, "HSE06, relaxed": 0.7}, "barrier's_range_across_methods": {"eV": 0.11, "percent_of_their_mean": 15}, "zero-point_change_eV": -0.08, "rates": {"100 °C": {"prefactor_THz": 190.0, "log10_of_the_rate_per_second": {"r²SCAN": 4.8, "HSE06": 4.9, "DD-PBE0": 4.7, "HISS": 3.4, "HSE06, relaxed": 4.8}, "range_in_decades": 1.5, "H's_rate_over_D's": 1.4}, "250 °C": {"prefactor_THz": 120.0, "log10_of_the_rate_per_second": {"r²SCAN": 7.3, "HSE06": 7.4, "DD-PBE0": 7.3, "HISS": 6.3, "HSE06, relaxed": 7.3}, "range_in_decades": 1.0, "H's_rate_over_D's": 1.2}, "400 °C": {"prefactor_THz": 97.0, "log10_of_the_rate_per_second": {"r²SCAN": 8.8, "HSE06": 8.8, "DD-PBE0": 8.7, "HISS": 8.0, "HSE06, relaxed": 8.7}, "range_in_decades": 0.8, "H's_rate_over_D's": 1.2}}}, {"hop": "H moves among the metals", "saddles_on_the_way": 1, "H_moves_Å": [2.39], "film's_change": {"furthest_move": "O by 1.11 Å", "move_over_0.5_Å": "4 O, 3 Zn, 1 Ga and 1 In", "bonds_broken": "2 In–O, 1 Ga–O and 3 Zn–O", "bonds_made": "1 In–O, 1 Ga–O and 4 Zn–O"}, "saddle": {"its_unstable_mode_moves_most": "H", "hydrogen": [{"nearest_O_Å": 2.356, "its_metals": "Zn at 1.65 Å (3 O)", "Bader_charge_e": -0.42}], "atoms_within_3.5_Å_of_the_moving_H_xyz": "H 0.00 0.00 0.00; Zn -0.90 1.31 -0.44; Zn 1.84 1.17 -0.58; O 0.54 2.14 0.83; O 0.09 -2.19 -1.28; O -0.79 0.94 -2.42; O -2.67 -0.65 -1.25; In 0.76 -0.90 -2.82; Ga -1.67 -2.05 -1.78; O 2.55 -0.16 -1.95; O 2.93 0.79 1.07; Zn 1.03 -3.06 0.12; In 1.42 1.20 2.68; Zn -3.34 -0.74 0.56", "imaginary_wavenumber_cm⁻¹": 286}, "end": {"hydrogen_is": "H on metal", "hydrogen": [{"nearest_O_Å": 2.53, "its_metals": "Zn at 1.65 Å (3 O), Zn at 1.73 Å (3 O)", "Bader_charge_e": -0.41}]}, "end_over_the_start_eV": {"r²SCAN": 0.55, "HSE06": 0.59, "DD-PBE0": 0.58, "HISS": 0.65, "HSE06, relaxed": 0.59}, "barrier_eV": {"r²SCAN": 0.9, "HSE06": 0.94, "DD-PBE0": 0.95, "HISS": 1.08, "HSE06, relaxed": 0.95}, "barrier's_range_across_methods": {"eV": 0.18, "percent_of_their_mean": 18}, "zero-point_change_eV": -0.09, "rates": {"100 °C": {"prefactor_THz": 110.0, "log10_of_the_rate_per_second": {"r²SCAN": 1.9, "HSE06": 1.3, "DD-PBE0": 1.2, "HISS": -0.5, "HSE06, relaxed": 1.3}, "range_in_decades": 2.4, "H's_rate_over_D's": 1.7}, "250 °C": {"prefactor_THz": 70.0, "log10_of_the_rate_per_second": {"r²SCAN": 5.1, "HSE06": 4.8, "DD-PBE0": 4.7, "HISS": 3.4, "HSE06, relaxed": 4.7}, "range_in_decades": 1.7, "H's_rate_over_D's": 1.5}, "400 °C": {"prefactor_THz": 56.0, "log10_of_the_rate_per_second": {"r²SCAN": 7.0, "HSE06": 6.7, "DD-PBE0": 6.6, "HISS": 5.7, "HSE06, relaxed": 6.7}, "range_in_decades": 1.3, "H's_rate_over_D's": 1.4}}}]}], "note_on_the_runs": "A run of rough relaxations has up to four, with the time of all and the steps of the longest.", "run_times": ["rough r²SCAN relaxations of a search, in our DFT code, 12 runs (157 atoms): 84 to 633 s each on 8 vCPUs (AMD EPYC).", "rough r²SCAN bands, with their saddles and descents, in our DFT code, 92 runs (157 atoms): 115 to 1,889 s each on 8 vCPUs (AMD EPYC, AMD EPYC 9755, Intel Xeon).", "rough r²SCAN relaxations of a search, in our DFT code, 4 runs (157 atoms): 261 to 1,277 s each on 4 vCPUs (AMD EPYC, Intel Xeon).", "r²SCAN saddle search and single point, in our DFT code, 6 runs (157 atoms): 238 to 747 s each on 8 vCPUs (AMD EPYC, Intel Xeon).", "single points in HSE06, DD-PBE0, HISS, with the search for lower states, in our DFT code, 4 runs (157 atoms): 38 to 73 s each on one H100.", "r²SCAN relaxation and single point, in our DFT code, 5 runs (157 atoms): 139 to 311 s each on 8 vCPUs (AMD EPYC, Intel Xeon).", "HSE06 relaxation and single point, in our DFT code, 2 runs (157 atoms): 21 to 22 s each on one H100.", "the whole cell's rough r²SCAN force constants, by finite differences, in our DFT code, 5 runs (157 atoms): 157 to 248 s each on one H100.", "single points in HSE06, DD-PBE0, HISS, with the search for lower states, in our DFT code, 6 runs (157 atoms): 34 to 65 s each on one H200.", "HSE06 saddle search and single point, in our DFT code, 3 runs (157 atoms): 32 to 33 s each on one H200.", "HSE06 relaxation and single point, in our DFT code, 3 runs (157 atoms): 22 to 32 s each on one H200.", "the whole cell's rough r²SCAN force constants, by finite differences, in our DFT code, 4 runs (157 atoms): 144 to 184 s each on one H200.", "HSE06 saddle search and single point, in our DFT code (157 atoms): 23 s on one H100.", "single points in r²SCAN, HSE06, DD-PBE0, HISS, with the search for lower states, in our DFT code, 3 runs (157 atoms): 46 to 60 s each on one H100."]}